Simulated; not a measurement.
{"material": "amorphous Hf₅₃Lu₃₀Y₁₇ oxide", "family": "amorphous high-κ oxides", "design": {"base": "Hf", "second": "Lu", "second_percent": 30, "third": "Y", "third_percent": 17, "fourth": null, "fourth_percent": 0, "nitrogen": 0}, "nominal_atomic_percent": {"Hf": 19.17, "Lu": 10.85, "O": 63.83, "Y": 6.15}, "method": "One cell of this glass, which learned potentials quenched from the melt and DFT then relaxed. One cell's values scatter about the glass's. Springs kept the hot anions from pairing. So fast a quench leaves more disorder than a real glass has, and the composition may really crystallise or unmix. VASP then calculated the cells in r²SCAN+rVV10 at one k-point, without spin. A cell counts as relaxed if no force is over 0.15 eV/Å. A learned potential proposes how the ions follow a strain or a field, and directions in which it slides are pinned. That can leave one cell's modulus a fifth too high. The moduli are Voigt's averages, an upper bound. Neighbours are counted within 1.32 times the cation's usual distance to its three nearest anions, and their means are over the cations. The mean bond length averages each kind of bond's median. The formation energy is from the elements' crystals and molecules, whose runs had their own cutoff and k-meshes, with no correction. The electrons' responses are plain r²SCAN's. The spectrum is of independent electrons on a finer mesh, with the empty bands raised by HSE06's shift. Tauc's line is fitted where α is 30,000 to 200,000 per cm, and no gap is given where it ends well below the cells' lowest transitions. The index is at 633 nm, from ε∞ in a finite field, with that spectrum's dispersion.", "check_against_measurements": {"summary": "Against measurements on dense films and bulk glasses of oxides and oxynitrides, this method's mean error, and its root-mean-square error in a change, were: density 1% low and 5% (45 cases); Young's modulus 18% low and 21% (29 cases); index 1% high and 3% (34 cases); dielectric constant κ 3% low and 37% (76 cases); Tauc gap 13% low and 23% (31 cases, and 1 with no value). Over amorphous materials of all sorts, they were 1% high and 2% for 50 bond lengths, and 1% high and 13% for 53 coordination numbers. No formation energy or thermal conductivity was compared.", "properties": {"density": {"bar": "met", "least_change_taken_as_resolved": "12%"}, "Young's modulus": {"bar": "missed, with an error in a change of 21% (23% among films), against a bar of 11% and 64% for predicting no change", "least_change_taken_as_resolved": "26%"}, "refractive index": {"bar": "missed, with an error in a change of 4.1% among films, against a bar of 3.5% and 19% for predicting no change", "least_change_taken_as_resolved": "7%"}, "dielectric constant κ": {"bar": "missed, with an error in a change of 37% (45% among films), against a bar of 15% and 90% for predicting no change", "least_change_taken_as_resolved": "57%"}, "Tauc gap": {"bar": "missed, with an error in a change of 23%, against a bar of 9% and 39% for predicting no change", "least_change_taken_as_resolved": "26%"}, "mean bond length": {"bar": "missed, with an error in a change of 2.7% among films, against a bar of 2% and 22% for predicting no change", "least_change_taken_as_resolved": "4%"}, "mean coordination number": {"bar": "missed, with an error in a change of 13% (15% among films), against a bar of 10% and 69% for predicting no change", "least_change_taken_as_resolved": "17%"}}}, "atoms_in_the_cell": {"Hf": 19, "Lu": 10, "O": 62, "Y": 6}, "density_g_per_cm3": 8.379, "youngs_modulus_gpa": 133.947, "mean_coordination": 6.086, "mean_bond_length_angstrom": 2.171, "formation_energy_ev_per_atom": -3.76, "static_dielectric_constant": 14.12, "refractive_index": 1.998, "tauc_gap_ev": 5.497, "bulk_modulus_gpa": 112.656, "shear_modulus_gpa": 51.445, "electronic_dielectric_constant": 3.884, "hse06_gap_between_levels_at_gamma_ev": 5.215, "failures": [], "structure_from_the_learned_potential": {"cubic_cell_side_angstrom": 11.02, "positions_angstrom": {"Hf": [[10.902, 4.229, 10.214], [4.645, 4.841, 9.945], [8.494, 2.179, 8.627], [8.553, 10.396, 10.422], [8.514, 5.428, 4.098], [5.706, 7.046, 3.609], [0.219, 5.539, 2.273], [0.864, 3.742, 7.079], [9.553, 1.042, 5.282], [0.557, 2.732, 3.554], [5.828, 1.817, 0.23], [5.501, 9.161, 0.962], [2.278, 3.42, 1.042], [6.499, 2.1, 5.166], [10.562, 7.979, 4.121], [0.033, 9.337, 6.945], [0.455, 1.053, 9.566], [2.929, 7.009, 0.538], [4.4, 1.962, 7.733]], "Lu": [[8.234, 10.059, 3.052], [2.056, 0.659, 6.131], [2.668, 9.599, 9.171], [5.599, 4.098, 2.178], [6.476, 5.011, 6.812], [8.193, 7.859, 6.634], [10.806, 7.59, 9.735], [9.099, 2.099, 1.35], [4.866, 9.799, 6.363], [2.764, 8.615, 3.893]], "O": [[8.128, 0.015, 1.242], [2.433, 2.515, 7.329], [9.965, 1.505, 3.323], [10.918, 2.655, 5.622], [5.671, 0.891, 6.531], [1.093, 8.417, 5.431], [7.003, 2.405, 1.748], [3.358, 10.561, 4.885], [4.734, 5.534, 7.969], [10.232, 4.344, 3.659], [7.697, 0.613, 4.39], [10.364, 0.764, 0.199], [4.614, 8.136, 4.871], [9.356, 9.27, 5.366], [5.884, 6.32, 10.454], [2.034, 5.019, 6.083], [1.241, 7.165, 3.0], [10.852, 3.605, 1.306], [9.524, 0.352, 8.858], [6.161, 3.908, 0.02], [3.922, 8.406, 7.741], [4.126, 8.611, 10.592], [9.041, 3.287, 10.408], [3.114, 6.25, 9.74], [5.066, 2.441, 3.811], [7.436, 6.472, 8.139], [10.26, 9.479, 2.839], [2.272, 2.098, 4.529], [1.266, 5.467, 0.492], [9.939, 9.107, 10.871], [0.704, 5.197, 8.504], [1.458, 8.244, 0.015], [4.622, 2.656, 9.547], [7.197, 1.157, 9.87], [9.765, 5.894, 10.466], [1.264, 8.2, 8.218], [9.618, 6.601, 5.359], [8.342, 1.808, 6.648], [7.065, 5.624, 2.668], [3.77, 4.968, 0.843], [7.3, 3.78, 8.338], [4.611, 5.364, 3.712], [6.99, 6.577, 5.185], [4.076, 2.479, 1.285], [6.607, 9.057, 7.252], [9.687, 8.434, 8.066], [2.472, 9.981, 2.368], [3.611, 0.104, 7.789], [5.12, 0.048, 1.185], [1.472, 2.842, 10.289], [1.021, 10.805, 8.002], [1.611, 1.742, 2.059], [1.827, 0.002, 10.511], [9.646, 6.682, 2.743], [6.87, 9.173, 10.482], [10.603, 2.786, 8.492], [1.839, 4.295, 2.96], [5.047, 3.356, 6.339], [7.508, 3.885, 5.049], [4.259, 7.703, 2.059], [0.138, 10.997, 5.657], [6.659, 8.688, 2.639]], "Y": [[7.749, 5.218, 10.027], [0.653, 10.071, 1.161], [3.484, 3.945, 4.803], [3.492, 0.83, 2.848], [5.744, 7.863, 8.889], [2.655, 6.561, 7.621]]}}, "structure_relaxed_by_dft": {"cubic_cell_side_angstrom": 10.973, "positions_angstrom": {"Hf": [[10.885, 4.148, 10.148], [4.694, 4.825, 9.87], [8.42, 2.166, 8.651], [8.564, 10.326, 10.407], [8.465, 5.399, 4.044], [5.676, 7.008, 3.63], [0.01, 5.576, 1.979], [0.782, 3.833, 7.028], [9.469, 1.331, 5.289], [0.547, 2.779, 3.395], [5.781, 1.8, 0.252], [5.522, 9.105, 1.005], [2.285, 3.437, 0.997], [6.407, 2.086, 5.137], [10.568, 7.86, 4.097], [10.967, 9.306, 6.902], [0.461, 1.034, 9.486], [2.956, 6.948, 0.523], [4.317, 1.975, 7.698]], "Lu": [[8.302, 9.989, 3.163], [2.005, 0.634, 6.074], [2.652, 9.529, 9.176], [5.549, 4.07, 2.196], [6.529, 4.945, 6.827], [8.206, 7.753, 6.611], [10.812, 7.441, 9.67], [9.037, 2.041, 1.359], [4.847, 9.765, 6.331], [2.751, 8.528, 3.816]], "O": [[8.156, 10.927, 1.301], [2.362, 2.552, 7.227], [9.917, 1.505, 3.292], [10.775, 2.93, 5.511], [5.61, 0.894, 6.527], [1.131, 8.439, 5.387], [6.949, 2.358, 1.784], [3.337, 10.51, 4.816], [4.807, 5.591, 7.917], [10.041, 4.318, 3.35], [7.672, 0.648, 4.427], [10.304, 0.73, 0.158], [4.539, 8.035, 4.921], [9.357, 9.087, 5.311], [5.889, 6.311, 10.458], [2.029, 5.068, 6.092], [1.182, 7.08, 2.86], [10.912, 3.507, 1.235], [9.472, 0.343, 8.8], [6.168, 3.886, 0.049], [3.964, 8.425, 7.762], [4.15, 8.545, 10.582], [9.015, 3.284, 10.384], [3.134, 6.201, 9.644], [4.96, 2.428, 3.805], [7.54, 6.41, 8.205], [10.332, 9.423, 2.863], [2.164, 2.088, 4.485], [1.359, 5.385, 0.391], [9.929, 8.995, 10.815], [0.467, 5.27, 8.482], [1.492, 8.186, 10.92], [4.59, 2.655, 9.511], [7.177, 1.11, 9.892], [9.852, 5.825, 10.921], [1.271, 8.146, 8.138], [9.658, 6.423, 5.355], [8.184, 1.917, 6.679], [6.994, 5.636, 2.632], [3.819, 4.951, 0.816], [7.206, 3.777, 8.462], [4.564, 5.335, 3.73], [6.975, 6.513, 5.194], [4.066, 2.466, 1.275], [6.621, 8.994, 7.188], [9.658, 8.397, 8.06], [2.498, 9.9, 2.28], [3.546, 0.123, 7.743], [5.117, 0.033, 1.193], [1.496, 2.829, 10.158], [1.014, 10.733, 7.965], [1.615, 1.723, 1.987], [1.835, 0.032, 10.472], [9.488, 6.741, 2.738], [6.876, 9.115, 10.474], [10.542, 2.763, 8.421], [1.804, 4.318, 2.87], [5.019, 3.366, 6.33], [7.489, 3.816, 4.964], [4.261, 7.641, 2.082], [10.919, 0.123, 5.75], [6.636, 8.674, 2.719]], "Y": [[7.763, 5.23, 10.156], [0.649, 10.003, 1.14], [3.404, 3.927, 4.784], [3.459, 0.813, 2.801], [5.795, 7.836, 8.875], [2.755, 6.62, 7.521]]}}, "run_times": ["melt and quench on the learned potential PET-MAD-S 1.6 (with VASP's single points, to correct its pressure), 6 runs (97 to 102 atoms): 6,865 to 13,075 s each on 4 vCPUs (AMD EPYC).", "r²SCAN+rVV10 relaxation in VASP, 6 runs (97 to 102 atoms): 1,519 to 4,811 s each on 16 vCPUs (AMD EPYC, Intel Xeon).", "r²SCAN response to a field in VASP, 4 runs (97 to 102 atoms): 1,774 to 4,717 s each on 16 vCPUs (AMD EPYC, Intel Xeon).", "r²SCAN+rVV10 force constants in VASP, 4 runs (97 to 102 atoms): 1,104 to 1,655 s each on 16 vCPUs (AMD EPYC, Intel Xeon).", "r²SCAN+rVV10 elastic constants in VASP, 6 runs (97 to 102 atoms): 1,564 to 3,390 s each on 16 vCPUs (AMD EPYC, Intel Xeon).", "HSE06 levels in VASP, 4 runs (97 to 102 atoms): 650 to 951 s each on 16 vCPUs (AMD EPYC).", "r²SCAN optical spectrum in VASP, 4 runs (97 to 102 atoms): 1,102 to 2,436 s each on 16 vCPUs (AMD EPYC, Intel Xeon)."]}